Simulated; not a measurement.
{"formula": "CrMn2Zn", "space_group": "Fm-3m", "property": "relaxed structure and formation energy", "method": {"name": "r²SCAN", "program": "dft", "known_error": "On magnetic metals in our tests, it missed measured formation enthalpies by 0.08 eV per atom and volumes by 2% on average. Its competing phases and elements may have used any of our builds. Put on one zero, their energies agreed within 0.13 meV per atom in nine of ten, but about one magnetic run in fifty ended in another state."}, "notes": ["A learned potential took the relaxation's first steps, and DFT finished it. No distortion of lower symmetry was looked for, except any that an order of spins or orbitals brings, so the crystal may be unstable against one.", "The hull is built from a list of measured and predicted phases of these elements, in the same method. Most of those were relaxed by a learned potential and then loosely by DFT, which in a few left the potential's cell as it was.", "In our tests the cohesive energies of 22 transition metals missed by 0.4 eV per atom on average, and a compound carries its elements' errors in proportion.", "The states at the Fermi level are averaged over about 0.1 eV.", "Our list of phases has no other structure of this formula, so none was compared.", "r²SCAN puts the magnetic metals Cr, Fe and Co too low in energy beside many of their compounds, so one that has been made can seem unstable, most of all where that element is among its competing phases. In our tests, the formation energies of CoSb, Co₂P, Zr₂Co, HfCo₂, FeGe, FeSi and Cr₃Si lay about 0.1 to 0.2 eV per atom above measured ones, but those of Pt's alloys with Cr or Fe (CrPt₃, FePt, FePt₃ and Fe₃Pt) lay about as far below.", "r²SCAN can give a metal moments that are too large, or that the real one lacks, and can choose the wrong order.", "r²SCAN's large moments on Mn made several metals' volumes over 5% too large in our tests."], "caution": "Some of these results are doubtful; see the notes after them.", "structure": {"cell": {"a": 6.106}, "sites": [["Cr", "4a", 0, 0, 0], ["Mn", "8c", 0.25, 0.25, 0.25], ["Zn", "4b", 0.5, 0.5, 0.5]], "relaxed_in": "r²SCAN", "before_relaxation": {"source": "a calculated one from the Alexandria database", "space_group": "I4/mmm", "cell": {"a": 3.847, "c": 6.785}, "sites": [["Cr", "2a", 0, 0, 0], ["Mn", "4d", 0, 0.5, 0.25], ["Zn", "2b", 0, 0, 0.5]]}}, "values": {"formation_energy_eV_per_atom": -0.074, "energy_above_hull_meV_per_atom": 0, "cohesive_energy_eV_per_atom": 2.93, "band_gap_eV": 0.0, "states_at_fermi_level_per_eV_per_atom": 0.44, "unenhanced_sommerfeld_coefficient_mJ_per_K2_per_mol_of_atoms": 1.03, "density_g_per_cm3": 6.63, "volume_Å3_per_atom": 14.23, "magnetic_order": "ferrimagnetic", "kind_of_order_is_decided_in_this_method": true, "net_moment_μB_per_formula_unit": 4.06, "dimensions_of_bonding": 3, "is_polar": false, "nearest_neighbours_Å": {"Cr–Mn": 2.64, "Mn–Zn": 2.64}, "neighbours": {"Cr": "8 Mn at 2.64 Å and 6 Zn at 3.05 Å", "Mn": "4 Zn at 2.64 Å, 4 Cr at 2.64 Å and 6 Mn at 3.05 Å", "Zn": "8 Mn at 2.64 Å and 6 Cr at 3.05 Å"}, "lowest_mixture_of_other_formulas": [{"formula": "Mn2Zn", "space_group": "I4/mmm", "share_of_atoms": 0.75, "formation_energy_eV_per_atom": -0.093, "structure_is_from": "our own calculations"}, {"formula": "Cr", "share_of_atoms": 0.25}], "energy_above_that_mixture_meV_per_atom": -4}, "notes_on_the_results": {"notes": ["The crystal's relaxation moved far from the starting structure.", "The crystal's relaxation began in space group I4/mmm with 4 atoms in the primitive cell, and ended within 0.03 Å of the higher symmetry of space group Fm-3m.", "The formation energy is relative to antiferromagnetic bcc Cr, antiferromagnetic δ-Mn (lower in r²SCAN than its usual form) and hcp Zn."]}, "run_times": {"relaxation_and_ground_state": ["The learned potential PET-OMat, first guess at the structure, which DFT may not use (4 atoms): 11 s on 4 vCPUs (AMD EPYC).", "r²SCAN single point, 2 runs (4 atoms, spin-polarised): 66 s (200 k-points) and 1.8 min (800 k-points, light settings) on 4 vCPUs (Intel Xeon).", "r²SCAN relaxation, 2 runs (4 atoms, spin-polarised): 22 s (9×9×9 k-mesh, 5 steps) and 27 s (800 k-points, 9 steps) on 4 vCPUs (Intel Xeon).", "r²SCAN relaxation, 4 runs (spin-polarised): from 13 s (4 atoms, 16×16×16 k-mesh, 5 steps) to 25 s (8 atoms, 360 k-points, 16 steps) on 16 vCPUs (Intel Xeon), summing to 74 s.", "r²SCAN single point, 12 runs (spin-polarised, light settings): from 7 s (4 atoms, 9×9×9 k-mesh) to 28 s (8 atoms, 400 k-points) on 4 vCPUs (Intel Xeon), summing to 3.0 min.", "r²SCAN single point (8 atoms, 800 k-points, spin-polarised): 12 s on 16 vCPUs (Intel Xeon).", "r²SCAN single point with band energies (4 atoms, 16×16×16 k-mesh, bands at 132 k-points, spin-polarised): 21 s on 4 vCPUs (Intel Xeon).", "Together these used 52 vCPU-minutes."]}}